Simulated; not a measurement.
{"formula": "Sn2Se2S", "space_group": "Immm", "property": "plasma frequency and Fermi velocity", "method": {"name": "r²SCAN+rVV10", "program": "The DFT code and BoltzTraP2 26.3.1", "known_error": "In our tests on 28 metals, its plasma frequencies missed the measured ones by 13% in the median and were mostly too high, most of all in the magnets Fe and FeSn, at 1.7 and 2.6 times the measured."}, "notes": ["BoltzTraP2 interpolated the bands from 711 irreducible k-points. The sums over the Fermi surface are at 300 K, without spin–orbit coupling. The plasma frequency is Drude's, unscreened. All electrons are taken to have one mean free path λ, which isn't calculated. Correlations that make electrons heavier are left out."], "values": {"plasma_frequency_eV": 3.56, "rms_fermi_velocity_1e5_m_per_s": 6.05, "resistivity_times_mean_free_path_1e-16_ohm_m2": 25.1, "lowest_plasma_frequency_eV": 2.67, "highest_plasma_frequency_eV": 4.67, "resistivity_times_mean_free_path_along_best_axis_1e-16_ohm_m2": 16.2, "resistivity_times_mean_free_path_along_worst_axis_1e-16_ohm_m2": 34.6}, "structure": {"cell": {"a": 3.856, "b": 5.782, "c": 11.444}, "sites": [["Sn", "4i", 0, 0, 0.1637], ["Se", "4j", 0.5, 0, 0.3353], ["S", "2b", 0, 0.5, 0.5]], "relaxed_in": "r²SCAN+rVV10", "starting_structure": "a calculated one from the Alexandria database"}, "ground_state": {"method": "r²SCAN+rVV10", "program": "dft", "energy_above_hull_meV_per_atom": 90, "magnetic_order": "none"}, "notes_on_the_results": {"notes": ["The plasma frequency is 4.67 eV along a, 3.02 along b and 2.67 along c, with a root mean square of 3.56. On their own k-mesh, these sums have 0.34 states per eV and atom at the Fermi level.", "The resistivity times λ is 16.2 × 10⁻¹⁶ Ω m² along a, 34.5 along c and 34.6 along b, with a harmonic mean of 25.1."]}, "run_times": {"this_property": ["r²SCAN+rVV10 single point with band energies (5 atoms, 360 k-points, bands at 110 k-points): 14 s on 4 vCPUs (AMD EPYC).", "r²SCAN+rVV10 single point with band energies, 4 runs (5 atoms, 360 k-points): from 7 s (bands at 249 k-points) to 12 s (bands at 711 k-points) on 16 vCPUs (AMD EPYC), summing to 38 s.", "BoltzTraP2, band interpolation and Boltzmann transport, 3 runs (5 atoms, 2 bands): from 4 s (110 irreducible k-points) to 6 s (711 irreducible k-points) on 4 vCPUs (Intel Xeon), summing to 14 s.", "Together these used 12 vCPU-minutes."]}}